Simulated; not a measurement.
{"property": "XPS core-level shifts at a defect", "host": "Hf₀.₅Zr₀.₅O₂ in hafnia's polar orthorhombic form, with Hf and Zr in alternate (001) planes", "formula": "HfZrO4", "space_group": "Pc", "defect": "Ti on a site of Hf next to Y on a site of Zr", "symbol": "Ti_Hf–Y_Zr(-1)", "charge": -1, "series": ["Core-level shifts of Ti in Hf₀.₅Zr₀.₅O₂ in hafnia's polar orthorhombic form, with Hf and Zr in alternate (001) planes", "Core-level shifts of Y in Hf₀.₅Zr₀.₅O₂ in hafnia's polar orthorhombic form, with Hf and Zr in alternate (001) planes", "Core-level shifts of the host's atoms around a guest on a site of Hf next to Y on a site of Zr in Hf₀.₅Zr₀.₅O₂ in hafnia's polar orthorhombic form, with Hf and Zr in alternate (001) planes"], "method": "Every value is calculated by DFT, and not measured, in the plane-wave PAW program VASP 6.6.1. The cell has 144 sites, on a lattice from r²SCAN in our DFT code, with one mean-value k-point, a cutoff of 410 eV and the PAW files Hf_sv_GW, O, Ti_sv, Y_sv and Zr_sv. The start is the lowest state of this charge in an earlier search of many sites, shapes and spins, in r²SCAN and HSE06. Its relaxation is in the meta-GGA r²SCAN, as a closed shell. That state's bonds, charges and core levels are used to choose at most three atoms, within 5.5 Å of the defect. On that structure, r²SCAN, the screened hybrid HSE06 and the GGA PBEsol give each one's binding energy as the difference of two total energies (ΔSCF), without and with a whole core hole. Its electron leaves the cell, the valence electrons relax, and the atoms and the other core electrons are held. The hole has no spin, and there is no spin–orbit coupling. Such an energy holds a constant of the PAW file, so only its shift is given, from a reference in the same supercell. Our own code aligns each cell with the perfect one by its far atoms' core levels, and takes out the potential of a charged defect's images, as Kumagai and Oba's point charges (Phys. Rev. B 89, 195205) in the crystal's calculated static permittivity. Bader charges are from critic2, with the smooth valence density summed in the whole density's basins, so they can differ from all-electron ones. The warm-ups start from neutral atoms' density, which in a charged cell draws a harmless warning from VASP's mixer (BRMIX).", "definitions": "A positive shift is to a higher binding energy. It's that between two peaks of one sample, with one Fermi level, in the limit of few defects. A defect that moves the Fermi level also moves all the peaks together, which isn't counted. A charged defect's own potential is counted, with no screening by free carriers or by a nearby defect of the other sign. The initial-state part is from the Kohn–Sham core level in the ground state, and the screening part is the rest, which is negative where the electrons screen the hole better than at the reference. The final state is the one that an SCF with a closed shell reached, and there are no satellites, widths or intensities. Few atoms lie beside a dilute defect, so a shift doesn't show that its peak could be seen. A small v is a vacancy.", "lab_check": "This method missed its lab check, whose mark was a mean miss of 25%. On 36 shifts of a host's atom with one or two known bonds changed, r²SCAN's mean miss was 0.63 eV, or 56% of the measured shifts' mean size (59% in HSE06 and 52% in PBEsol). Of the 34 that were measured at 0.3 eV or more, it gave 33 the right sign and 1 almost no shift, but it gave the smaller shift of Si–H in silicon the wrong sign. All are lines of O, C, Si, Ge or As, so no metal's line was checked, and none was measured at a lone defect in a bulk crystal. They are of the same bond at a surface, at an interface or in a film, where its strain, screening and charge differ. Our shift was too large in 13 of the 14 where our defect was charged (mostly O–H), and too small in 15 of the 22 where it was neutral. On 6 shifts between two forms of a guest, mostly in heavily doped or implanted samples, r²SCAN's mean miss was 2.55 eV (89%), with every sign right. Most of that miss is from two shifts in SiO₂ between forms of opposite charge, which it made about 2.5 times too large.", "known_error": "In our tests in r²SCAN, a cell about twice as large moved 35 shifts at 16 charged defects by a mean 0.02 eV (1.5% of their mean size) and at most 0.08, and 12 shifts at 6 neutral ones by a mean 0.04 eV (6%) and at most 0.15, at a deep defect in silicon. A cutoff of 600 eV with harder PAW files for the light elements moved 20 shifts by a mean 0.01 eV (0.7%). Like atoms' core levels in the perfect cells differ by up to 0.04 eV, and mostly by under 0.01, so a shift of under 0.1 eV means little. Searching 61 defects again, with three times the random moves, found a lower state at 7 of their 183 stable charges (4%).", "lines": [{"line": "Ti 2p", "atom": "Ti1", "which": "the defect's own Ti", "neighbours_in_r²SCAN": "7 O at 1.87 to 2.43 Å", "Bader_charge_in_r²SCAN_e": 2.31, "against": "the line of Ti_Hf(0) in the same crystal", "shift_eV": {"r²SCAN": -0.26, "HSE06": -0.28, "PBEsol": -0.25}, "agreement_between_methods": "The three methods agree on the sign. They span 0.03 eV, or 11% of their mean size.", "parts_in_r²SCAN_eV": {"initial_state": -0.34, "screening": 0.08}, "alignment_and_images_included_in_r²SCAN_eV": -0.18, "reference_sites_in_r²SCAN": [{"neighbours": "7 O at 1.87 to 2.41 Å", "Bader_charge_e": 2.32}]}, {"line": "Y 3d", "atom": "Y2", "which": "the defect's own Y", "neighbours_in_r²SCAN": "8 O at 2.18 to 3.04 Å", "Bader_charge_in_r²SCAN_e": 2.24, "against": "the line of Y_Hf(-1) in the same crystal", "shift_eV": {"r²SCAN": 0.14, "HSE06": 0.15, "PBEsol": 0.13}, "agreement_between_methods": "The three methods agree on the sign. They span 0.02 eV, or 14% of their mean size.", "parts_in_r²SCAN_eV": {"initial_state": 0.16, "screening": -0.02}, "alignment_and_images_included_in_r²SCAN_eV": -0.05, "reference_sites_in_r²SCAN": [{"neighbours": "7 O at 2.16 to 2.35 Å", "Bader_charge_e": 2.24}]}, {"line": "O 1s", "atom": "O3", "which": "the O whose bonds the defect changes most, or one of several such, which is on or near a site of its own, 1.9 Å from the nearest part of the defect", "neighbours_in_r²SCAN": "1 Ti at 1.87 Å, 1 Zr at 2.14 Å and 1 Y at 2.18 Å", "Bader_charge_in_r²SCAN_e": -1.25, "against": "the line of O on the same kind of site in the perfect crystal", "shift_eV": {"r²SCAN": -0.29, "HSE06": -0.27, "PBEsol": -0.28}, "shift_from_the_mean_line_of_all_its_sites_eV": {"r²SCAN": -0.51, "HSE06": -0.51, "PBEsol": -0.5}, "agreement_between_methods": "The three methods agree on the sign. They span 0.02 eV, or 7% of their mean size.", "parts_in_r²SCAN_eV": {"initial_state": -0.11, "screening": -0.18}, "alignment_and_images_included_in_r²SCAN_eV": -0.23, "reference_sites_in_r²SCAN": [{"share": 0.25, "neighbours": "2 Hf at 2.12 to 2.24 Å and 2 Zr at 2.15 to 2.26 Å", "Bader_charge_e": -1.34, "shift_from_the_mean_eV": 0.21}, {"share": 0.25, "neighbours": "2 Hf at 2.13 to 2.25 Å and 2 Zr at 2.13 to 2.26 Å", "Bader_charge_e": -1.34, "shift_from_the_mean_eV": 0.23}, {"share": 0.25, "neighbours": "2 Hf at 2.04 to 2.13 Å and 1 Zr at 2.17 Å", "Bader_charge_e": -1.32, "shift_from_the_mean_eV": -0.22}, {"is_this_atom's": true, "share": 0.25, "neighbours": "2 Zr at 2.04 to 2.16 Å and 1 Hf at 2.13 Å", "Bader_charge_e": -1.32, "shift_from_the_mean_eV": -0.22}]}], "structure_in_r²SCAN": {"shape": "One Ti lies on a 7-fold site of Hf, with 7 O at 1.87 to 2.43 Å. One Y lies on a 7-fold site of Zr, with 8 O at 2.18 to 3.04 Å. Those two atoms are 3.65 Å apart.", "largest_force_eV_per_Å": 0.02, "triplet_above_the_closed_shell_at_this_structure_and_k_point_eV": 3.79, "nearest_and_most_shifted_atoms": {"columns": "atom, x, y and z (Å from the defect's middle), Bader charge (e), and initial-state shift (eV; O 1s, Ti 2p and Y 3d) from its own site in the perfect crystal, or for one of the defect's own atoms from its reference", "rows": ["Ti1 0.176 -1.294 -1.273 +2.31 -0.34", "Y2 -0.176 1.294 1.273 +2.24 +0.16", "O3 0.665 -0.499 0.353 -1.25 -0.11", "O4 -0.753 0.186 -1.978 -1.25 +0.20", "O5 1.832 -0.342 -2.021 -1.29 -0.04", "O6 1.110 -2.662 -2.510 -1.32 -0.09", "O7 -1.217 -2.332 -0.121 -1.31 -0.20", "O8 1.225 2.400 2.580 -1.35 -0.41", "O9 -2.072 0.317 0.490 -1.32 -0.35", "O10 -0.840 0.289 3.211 -1.33 -0.38", "O11 -1.331 2.760 -0.073 -1.36 -0.43", "O12 1.392 -2.801 -0.024 -1.31 -0.29", "O13 -1.498 2.734 2.573 -1.35 -0.31", "O14 1.422 2.390 -0.067 -1.34 -0.27", "O15 -1.524 -2.405 -2.614 -1.31 -0.35", "O16 1.784 -0.296 2.975 -1.34 -0.04"]}, "references": {"Ti_Hf(0)": "One Ti lies on a 7-fold site of Hf, with 7 O at 1.87 to 2.41 Å.", "Y_Hf(-1)": "One Y lies on a 7-fold site of Hf, with 7 O at 2.16 to 2.35 Å."}, "primitive_cell_Å": ["0.0000 5.0511 0.0000", "-0.0077 0.0000 5.0781", "5.2654 0.0000 -0.0080"], "supercell_matrix": [[-2, 1, -1], [1, -2, -1], [-1, -2, 1]], "nearest_image_Å": 12.5}, "run_times": ["r²SCAN relaxation in VASP, with core levels and a triplet's single point, 3 runs (144 atoms): 928 to 2,400 s each on 16 vCPUs (AMD EPYC, Intel Xeon).", "r²SCAN relaxation of the perfect cell in VASP, with core levels (144 atoms): 748 s on 16 vCPUs (AMD EPYC).", "r²SCAN single point in VASP, and its Bader charges in critic2, 4 runs (144 atoms): 177 to 267 s each on 16 vCPUs (AMD EPYC, Intel Xeon).", "r²SCAN single points without a core hole and with each, in VASP, from a semilocal warm-up, 4 runs (144 atoms): 959 to 2,107 s each on 16 vCPUs (AMD EPYC).", "HSE06 single point without a core hole, in VASP, from a semilocal warm-up, 4 runs (144 atoms): 1,276 to 1,858 s each on 16 vCPUs (AMD EPYC).", "HSE06 single point with a core hole, in VASP, from a semilocal warm-up, 9 runs (144 atoms): 953 to 12,682 s each on 16 vCPUs (AMD EPYC, Intel Xeon).", "PBEsol single points without a core hole and with each, in VASP, from a semilocal warm-up, 4 runs (144 atoms): 306 to 873 s each on 16 vCPUs (AMD EPYC).", "PBEsol single point without a core hole, in VASP, from a semilocal warm-up (144 atoms): 122 s on 16 vCPUs (AMD EPYC)."]}